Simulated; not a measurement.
{"formula": "RaU(PO4)2", "space_group": "C2/c", "property": "band gap", "method": {"name": "HSE06, without phonons or spin–orbit coupling", "program": "dft", "known_error": "We have no test on such magnets, and in our tests on four magnetic dioxides of actinides HSE06 missed the measured gap by 0.3 eV on average."}, "notes": ["Spin–orbit coupling, which is left out, splits a partly filled f shell, and may change this gap markedly.", "Coordinates of k are in the reciprocal axes of the conventional cell.", "The remaining notes are on the crystal's structure and ground state.", "Nearly all the compounds of Ra from which the hull is built are copies of like elements' compounds, so a missing competing phase is likelier than usual.", "The ground state's moments on uranium are the spins alone, without the orbital moments that spin–orbit coupling brings. The real moments on uranium, and their order, may be quite different, or they may vanish.", "r²SCAN+U can choose the wrong magnetic order, or give one to a crystal that really has none."], "caution": "The crystal's structure or ground state is in some doubt; see the notes after the results.", "values": {"band_gap_eV": 3.36, "gap_type": "direct", "valence_top_at": "zone-boundary point k = (1, 0, 0)", "conduction_bottom_at": "zone-boundary point k = (1, 0, 0)", "least_direct_gap_eV": 3.36, "band_gap_with_spin_orbit_eV": null, "sizes_of_the_largest_moments_within_atomic_spheres_μB": {"U": 1.73}}, "structure": {"cell": {"a": 13.04, "b": 5.431, "c": 9.497, "beta": 102.86}, "sites": [["Ra", "4c", 0.25, 0.25, 0], ["U", "4e", 0, 0.1826, 0.25], ["P", "8f", 0.0874, 0.2606, 0.612], ["O", "8f", 0.0283, 0.1839, 0.9086], ["O", "8f", 0.1078, 0.4871, 0.1862], ["O", "8f", 0.1197, 0.2786, 0.4652], ["O", "8f", 0.1498, 0.0525, 0.7045]], "relaxed_in": "r²SCAN+U (U = 1 eV on uranium)", "starting_structure": "a guess, made by putting other elements into another crystal's structure, with its cell estimated from like compounds, by learned potentials and a fit to DFT's volumes"}, "ground_state": {"method": "r²SCAN+U", "program": "dft", "energy_above_hull_meV_per_atom": 0, "band_gap_eV": 1.82, "band_gap_with_spin_orbit_eV": 1.68, "magnetic_order": "ferromagnetic", "kind_of_order_is_decided_in_this_method": false}, "notes_on_the_results": {"notes": ["Both edges belong to the majority spin.", "HSE06 with spin–orbit coupling isn't set up here for magnets. The change that the coupling makes in r²SCAN+U would leave a gap of 3.21 eV, but what it does to this partly filled shell there needn't hold in HSE06.", "The remaining notes are on the crystal's structure and ground state.", "The magnetic order is undecided, since the lowest states are too close to rank with confidence.", "An order of the f orbitals shifts atoms by up to 0.03 Å, which is averaged out in the structure that is given."]}, "run_times": {"this_property": ["HSE06 single point with band energies, 2 runs (24 atoms, 24 k-points, bands at 3 k-points, spin-polarised): 8.3 to 10 min each on 32 vCPUs (Intel Xeon).", "PBEsol+U single point, 2 runs (24 atoms, 9 k-points, spin-polarised): 42 s to 2.6 min each on 4 vCPUs (Intel Xeon).", "PBEsol+U search for the lowest filling of the orbitals (24 atoms, 9 k-points, spin-polarised, light settings): 3.0 min on 4 vCPUs (Intel Xeon).", "Together these used 10 vCPU-hours."]}}